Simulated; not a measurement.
{"formula": "Y2Zr2S7", "space_group": "Imm2", "property": "band gap under pressure", "method": {"name": "r²SCAN, from cells of slightly less and more volume with the shape and atoms relaxed, at 0 K", "program": "dft", "known_error": "In our tests of r²SCAN on nine mostly stiff crystals without moments, the gap's dE/d ln V was on average 1.0 eV from the measured one and its dE/dP 7 meV per GPa, though a soft crystal's error per GPa can be many times that."}, "caution": "Some of these results are doubtful; see the notes after them.", "values": {"gap_slope_with_pressure_meV_per_GPa": -34.4, "gap_slope_with_log_volume_eV": 3.36, "least_direct_gap_slope_with_log_volume_eV": 2.73, "hydrostatic_bulk_modulus_GPa": 97.4}, "structure": {"cell": {"a": 3.802, "b": 13.736, "c": 8.365}, "sites": [["Y", "4d", 0, 0.2325, 0], ["Zr", "2a", 0, 0, 0.2576], ["Zr", "2b", 0, 0.5, 0.204], ["S", "2a", 0, 0, 0.926], ["S", "4d", 0, 0.1035, 0.5236], ["S", "4d", 0, 0.319, 0.2962], ["S", "4d", 0, 0.3725, 0.7082]], "relaxed_in": "r²SCAN", "starting_structure": "a calculated one from the Alexandria database"}, "ground_state": {"method": "r²SCAN", "program": "dft", "energy_above_hull_meV_per_atom": 85, "band_gap_eV": 0.16, "magnetic_order": "none"}, "notes_on_the_results": {"notes": ["With 1% less and more volume (steps of 0.01 in ln V), and the shape and atoms relaxed, the pressure changes by +1.00 and −0.95 GPa, which is a bulk modulus of 97.4 GPa. Each 1% of volume changes a by 0.32%, b by 0.38% and c by 0.31%.", "The r²SCAN gap changes by −34 meV when squeezed and by +34 meV when stretched, so dE/d ln V is 3.36 eV and dE/dP is −34.4 meV per GPa.", "The least direct gap changes by −27 meV when squeezed and by +27 meV when stretched, so its dE/d ln V is 2.73 eV and its dE/dP is −28.0 meV per GPa.", "In this method a strain lowers the structure's energy, so it is mechanically unstable, and these results are for it with its symmetry kept.", "The remaining notes are on the crystal's structure and ground state.", "In r²SCAN, a gap as narrow as this crystal's is often half the real one, or less."]}, "run_times": {"this_property": ["r²SCAN relaxation in a fixed cell, 6 runs (11 atoms, 216 k-points): from 10 s (3 steps) to 22 s (5 steps) on 16 vCPUs (Intel Xeon), summing to 91 s.", "r²SCAN single point with band energies, 3 runs (11 atoms, 128 k-points, bands at 116 k-points): 9 to 11 s each on 16 vCPUs, summing to 29 s.", "Together these used 32 vCPU-minutes."]}}